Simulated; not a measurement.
{"formula": "TaVRh", "space_group": "Amm2", "property": "orbital make-up of the electronic states", "method": {"name": "r²SCAN, with Löwdin's projections of the states", "program": "our DFT code", "known_error": "In our tests on 61 crystals, our DFT code and VASP agreed within 0.05 eV on a centre and 1 point on a share nine times in ten, but another choice of orbitals often changes a share by 10 to 60% of itself, and typically moves a centre by 0.1 eV, or by 0.3 for an early metal's d and 0.7 for a metal's p."}, "notes": ["Our DFT code projects the states on free atoms' orbitals, made orthogonal by Löwdin's method, and our own script averages over energy, so counts and shares are approximate.", "A shell's centre is the mean energy of the middle 80% of its filled states, over all its element's atoms, and its marks are the means around their 10% and 90% points. Its count includes its share of the bonds, so a formally empty shell has one too.", "Energies are from the Fermi level, and states are counted down to −12 eV, or −17 for Ta 5d and V 3d. A shell may have gaps between its marks, so its centre is a mean and needn't be a level. Weight in a distant band can pull a mark far out, and the centre too.", "Densities of states are of both spins, and are converged to about 5%, except beside narrow peaks and in dips. Those at the Fermi level are averaged over about 0.1 eV, so beside a steep edge they take in its tail.", "The rest of the states lies in shells that aren't named, such as most elements' outer s, or in no orbital, as between the atoms. Most metals' empty p shells aren't projected on, so their neighbours' counts and shares take in part of that weight.", "These states are calculated without spin–orbit coupling, which would split Ta 5d."], "values": {"filled_shells": {"Ta 5d": {"electrons_per_atom": 3.9, "centre_eV": -2.27, "lower_mark_eV": -4.8, "upper_mark_eV": -0.5}, "V 3d": {"electrons_per_atom": 3.9, "centre_eV": -1.94, "lower_mark_eV": -4.3, "upper_mark_eV": -0.4}, "Rh 4d": {"electrons_per_atom": 8.2, "centre_eV": -3.56, "lower_mark_eV": -5.4, "upper_mark_eV": -1.3}}, "states_at_the_fermi_level_per_eV_per_atom": 0.98, "mean_states_per_eV_per_atom_in_ranges_from_the_fermi_level": {"−1.5 to 0 eV": 1.0, "−0.3 to 0 eV": 0.94, "0 to 0.3 eV": 0.9, "0 to 1.5 eV": 0.96}, "shares_at_the_fermi_level_percent": {"V 3d": 37, "Ta 5d": 34, "Rh 4d": 20, "the rest": 9}, "states_at_the_fermi_level_per_eV_per_atom_of_its_element": {"Ta 5d": 0.98, "V 3d": 1.1, "Rh 4d": 0.59}}, "structure": {"cell": {"a": 8.289, "b": 5.118, "c": 8.517}, "sites": [["Ta", "4c", 0.1817, 0, 0], ["Ta", "4c", 0.3054, 0, 0.3337], ["V", "2a", 0, 0, 0.4912], ["V", "2b", 0.5, 0, 0.8214], ["V", "4d", 0, 0.2406, 0.2534], ["Rh", "4c", 0.2487, 0, 0.6688], ["Rh", "4e", 0.5, 0.2443, 0.0592]], "relaxed_in": "r²SCAN", "starting_structure": "a calculated one, made by putting other elements into a structure from the Materials Project or the Crystallography Open Database and relaxing it with the learned potential PET-OMat"}, "ground_state": {"method": "r²SCAN", "program": "our DFT code", "energy_above_hull_meV_per_atom": 44, "magnetic_order": "none"}, "notes_on_the_results": {"notes": ["Within 1.5 eV of the Fermi level the density of states, per eV and atom and averaged over about 0.1 eV, is highest (1.31) at the lower end of that range. Within 1.5 eV of the Fermi level it is lowest (0.74) at −0.45 eV."]}, "run_times": {"this_property": ["Our DFT code, r²SCAN single point with density of states (12 atoms, 320 k-points, 1,800-point k-mesh for the density of states): 69 s on 16 vCPUs (AMD EPYC)."]}}